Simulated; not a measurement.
{"formula": "YV2Fe5Co5", "space_group": "Imm2", "property": "orbital make-up of the electronic states", "method": {"name": "r²SCAN, with Löwdin's projections of the states", "program": "our DFT code", "known_error": "In our tests on 61 crystals, our DFT code and VASP agreed within 0.05 eV on a centre and 1 point on a share nine times in ten, but another choice of orbitals often changes a share by 10 to 60% of itself, and typically moves a centre by 0.1 eV, or by 0.3 for an early metal's d and 0.7 for a metal's p."}, "notes": ["Our DFT code projects the states on free atoms' orbitals, made orthogonal by Löwdin's method, and our own script averages over energy, so counts and shares are approximate.", "A shell's centre is the mean energy of the middle 80% of its filled states, over all its element's atoms, and its marks are the means around their 10% and 90% points. Its count includes its share of the bonds, so a formally empty shell has one too.", "Energies are from the Fermi level, and states are counted down to −12 eV, or −17 for Y 4d and V 3d. A shell may have gaps between its marks, so its centre is a mean and needn't be a level. Weight in a distant band can pull a mark far out, and the centre too.", "Densities of states are of both spins, and are converged to about 5%, except beside narrow peaks and in dips. Those at the Fermi level are averaged over about 0.1 eV, so beside a steep edge they take in its tail.", "The rest of the states lies in shells that aren't named, such as most elements' outer s, or in no orbital, as between the atoms. Most metals' empty p shells aren't projected on, so their neighbours' counts and shares take in part of that weight.", "The d shell of Y is wide enough to take in part of the neighbours' states, so its weight in the filled states and at the Fermi level can be too high.", "The remaining notes are on the crystal's structure and ground state.", "r²SCAN puts the magnetic metals Cr, Fe and Co too low in energy beside many of their compounds, so one that has been made can seem unstable, most of all where that element is among its competing phases.", "r²SCAN can give a metal moments that are too large, or that the real one lacks, and can choose the wrong order."], "structure": {"cell": {"a": 4.695, "b": 8.495, "c": 8.431}, "sites": [["Y", "2a", 0, 0, 0], ["V", "2a", 0, 0, 0.3594], ["V", "2a", 0, 0, 0.6405], ["Fe", "2b", 0, 0.5, 0.2765], ["Fe", "8e", 0.2487, 0.2537, 0.746], ["Co", "2b", 0, 0.5, 0.7203], ["Co", "4d", 0, 0.2714, 0.4932], ["Co", "4d", 0, 0.363, 1.0003]], "relaxed_in": "r²SCAN", "starting_structure": "a calculated one from the Materials Project"}, "values": {"filled_shells": {"Y 4d": {"electrons_per_atom": 2.4, "centre_eV": -2.51, "lower_mark_eV": -5.0, "upper_mark_eV": -0.6}, "V 3d": {"electrons_per_atom": 4.0, "centre_eV": -2.22, "lower_mark_eV": -4.3, "upper_mark_eV": -0.4}, "Fe 3d": {"electrons_per_atom": 6.7, "centre_eV": -2.84, "lower_mark_eV": -4.7, "upper_mark_eV": -1.1}, "Co 3d": {"electrons_per_atom": 7.8, "centre_eV": -2.58, "lower_mark_eV": -4.4, "upper_mark_eV": -0.9}}, "states_at_the_fermi_level_per_eV_per_atom": 0.84, "mean_states_per_eV_per_atom_in_ranges_from_the_fermi_level": {"−1.5 to 0 eV": 0.96, "−0.3 to 0 eV": 0.91, "0 to 0.3 eV": 0.77, "0 to 1.5 eV": 1.04}, "shares_at_the_fermi_level_percent": {"Co 3d": 41, "V 3d": 22, "Fe 3d": 21, "Y 4d": 5, "the rest": 11}, "states_at_the_fermi_level_per_eV_per_atom_of_its_element": {"Y 4d": 0.51, "V 3d": 1.21, "Fe 3d": 0.47, "Co 3d": 0.9}}, "ground_state": {"method": "r²SCAN", "program": "our DFT code", "energy_above_hull_meV_per_atom": 150, "magnetic_order": "ferrimagnetic"}, "notes_on_the_results": {"notes": ["Within 1.5 eV of the Fermi level the density of states, per eV and atom and averaged over about 0.1 eV, is highest (1.68) at the lower end of that range. Within 1.5 eV of the Fermi level it is lowest (0.48) at −0.35 eV."]}, "run_times": {"this_property": ["Our DFT code, r²SCAN single point with density of states (13 atoms, 9×9×9 k-mesh, 16×16×16 k-mesh for the density of states, spin-polarised): 13 min on 16 vCPUs (Intel Xeon)."]}}